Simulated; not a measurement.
{"formula": "Cs2NbO4H", "space_group": "Cmc2_1", "property": "spin–orbit splittings at the band edges", "method": {"name": "r²SCAN with spin–orbit coupling", "program": "dft", "known_error": "In our tests on 11 semiconductors with no atom heavier than tellurium, r²SCAN's split-off energies were typically 5% under the measured ones (in Carrier and Wei, arXiv:cond-mat/0403409), while its gaps are usually too narrow, and its spin splittings have had only one test against measurement (Sakano et al., arXiv:1205.3005)."}, "notes": ["The bands, and so the gap, were made self-consistent with spin–orbit coupling, with no atom moved.", "Coordinates of k are in the reciprocal axes of the conventional cell.", "The remaining notes are on the crystal's structure and ground state.", "In a wide-gap oxide of Ti, V, Nb, Ta, Mo or W, the gap in r²SCAN is typically 0 to 15% below the measured edge of absorption, by our tests."], "caution": "The crystal's structure or ground state is in some doubt; see the notes after the results.", "structure": {"cell": {"a": 5.464, "b": 12.41, "c": 11.427}, "sites": [["Cs", "4a", 0, -0.0315, 0], ["Cs", "4a", 0, 0.3491, 0.279], ["Nb", "4a", 0, 0.3572, 0.6716], ["O", "4a", 0, 0.2107, 0.669], ["O", "4a", 0, 0.4111, 0.5237], ["O", "8b", 0.2188, 0.0916, 0.2492], ["H", "4a", 0, 0.0915, 0.2463]], "relaxed_in": "r²SCAN", "starting_structure": "a calculated one from the Open Quantum Materials Database"}, "values": {"r²SCAN_gap_without_the_coupling_eV": 4.46, "r²SCAN_gap_with_the_coupling_eV": 4.45, "valence_top_at": "near k = (0.33, 0, 0)", "conduction_bottom_at": "Γ", "valence_spin_splitting_meV": 18, "conduction_spin_splitting_meV": 0, "conduction_spin_splitting_coefficient_α_eV_Å": "under 0.05"}, "ground_state": {"method": "r²SCAN", "program": "dft", "energy_above_hull_meV_per_atom": 50, "magnetic_order": "none"}, "notes_on_the_results": {"notes": ["Without the coupling, neither edge is a threefold level that lies clear of the other bands, so no split-off energy is given.", "Spins at the valence edge: the band's two branches lie 18 meV apart, with their spins along [0 1 0]. The edge is a valley away from the k-points at which time reversal makes them meet, so it has no linear coefficient. Of such points the band comes nearest to the edge at the zone-boundary point k = (0.5, 0.5, 0), 37 meV lower, near which its branches part by 2αk, with α of 0.09 eV Å roughly along [3 2 0] and next to nothing across it.", "Spins at the conduction edge: the band's two branches lie within 1 meV of each other. Near Γ they have no splitting that is linear in k, or one with a coefficient under 0.05 eV Å. The fit gives about 0.010, which is too small to be resolved here.", "The remaining notes are on the crystal's structure and ground state.", "The crystal's relaxation moved far from the starting structure."]}, "run_times": {"this_property": ["r²SCAN+SOC single point with band energies (16 atoms, 24 k-points, with a search for the band edges over many further k-points): 49 s on 16 vCPUs (Intel Xeon)."]}}